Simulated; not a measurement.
{"formula": "C12H12BF2N3O", "space_group": "P-1", "property": "band gap under pressure", "method": {"name": "r²SCAN+rVV10, from cells of slightly less and more volume with the shape and atoms relaxed, at 0 K", "program": "dft", "known_error": "In our tests of r²SCAN on nine mostly stiff crystals without moments, the gap's dE/d ln V was on average 1.0 eV from the measured one and its dE/dP 7 meV per GPa, though a soft crystal's error per GPa can be many times that."}, "notes": ["Its molecules, chains or layers are only weakly bound to one another, so the modulus, and any slope per GPa, is rough.", "The remaining notes are on the crystal's structure and ground state.", "In a crystal of molecules, the gap in r²SCAN+rVV10 was typically 35 to 45% narrower than by G₀W₀ in our tests."], "values": {"gap_slope_with_pressure_meV_per_GPa": -94.2, "gap_slope_with_log_volume_eV": 1.25, "least_direct_gap_slope_with_log_volume_eV": 1.18, "hydrostatic_bulk_modulus_GPa": 13.3}, "structure": {"cell": {"a": 7.268, "b": 8.013, "c": 10.159, "alpha": 94.01, "beta": 107.85, "gamma": 94.56}, "sites": [["C", "2i", 0.0002, 0.3418, 0.17], ["C", "2i", 0.0143, 0.4843, 0.8411], ["C", "2i", 0.1761, 0.2854, 0.2292], ["C", "2i", 0.1842, 0.2152, 0.5754], ["C", "2i", 0.2158, 0.2784, 0.9139], ["C", "2i", 0.3154, 0.5214, 0.6093], ["C", "2i", 0.3273, 0.5738, 0.2693], ["C", "2i", 0.3454, 0.4003, 0.2812], ["C", "2i", 0.3481, 0.3524, 0.6259], ["C", "2i", 0.4118, 0.2255, 0.9762], ["C", "2i", 0.4329, 0.8274, 0.6366], ["C", "2i", 0.4665, 0.6481, 0.6551], ["H", "2i", 0.0434, 0.2634, 0.5569], ["H", "2i", 0.1317, 0.7429, 0.8731], ["H", "2i", 0.1978, 0.1224, 0.6504], ["H", "2i", 0.1868, 0.1522, 0.2362], ["H", "2i", 0.1686, 0.552, 0.5612], ["H", "2i", 0.187, 0.1481, 0.4785], ["H", "2i", 0.2778, 0.8407, 0.6049], ["H", "2i", 0.4035, 0.1243, 0.0412], ["H", "2i", 0.4631, 0.1751, 0.8923], ["H", "2i", 0.5066, 0.912, 0.7301], ["H", "2i", 0.4875, 0.8713, 0.5546], ["H", "2i", 0.5147, 0.332, 0.0329], ["B", "2i", 0.1297, 0.8213, 0.1988], ["O", "2i", 0.0763, 0.1558, 0.8697], ["N", "2i", 0.1471, 0.6274, 0.2084], ["N", "2i", 0.1938, 0.4378, 0.9031], ["N", "2i", 0.4766, 0.694, 0.3146], ["F", "2i", 0.1846, 0.9058, 0.3308], ["F", "2i", 0.2357, 0.8873, 0.1188]], "relaxed_in": "r²SCAN+rVV10", "starting_structure": "a measured one from the Crystallography Open Database"}, "ground_state": {"method": "r²SCAN+rVV10", "program": "dft", "energy_above_hull_meV_per_atom": 168, "band_gap_eV": 2.72, "magnetic_order": "none"}, "notes_on_the_results": {"notes": ["With 2% less and more volume (steps of 0.02 in ln V), and the shape and atoms relaxed, the pressure changes by +0.29 and −0.24 GPa, which is a bulk modulus of 13.3 GPa. Each 1% of volume changes a by 0.26%, b by 0.22% and c by 0.54%, and the angles too.", "The r²SCAN+rVV10 gap changes by −25 meV when squeezed and by +25 meV when stretched, so dE/d ln V is 1.25 eV and dE/dP is −94.2 meV per GPa.", "The least direct gap changes by −24 meV when squeezed and by +24 meV when stretched, so its dE/d ln V is 1.18 eV and its dE/dP is −89.0 meV per GPa.", "The remaining notes are on the crystal's structure and ground state.", "Its volume ends 5% smaller than in the measured structure from which it began. The calculation leaves out thermal and zero-point expansion."]}, "run_times": {"this_property": ["r²SCAN+rVV10 relaxation in a fixed cell, 11 runs (62 atoms, 75 k-points): from 29 s (1 step) to 2.9 min (6 steps) on 16 vCPUs (Intel Xeon), summing to 21 min.", "r²SCAN+rVV10 single point with band energies, 3 runs (62 atoms, 24 k-points): from 21 s (bands at 42 k-points) to 41 s (bands at 80 k-points) on 16 vCPUs (Intel Xeon), summing to 96 s.", "Together these used 6.0 vCPU-hours."]}}